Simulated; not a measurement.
{"series": "A film of a polar (Pca2₁) fluorite-type crystal (001), 8 cation planes thick, at the polar bulk's lattice, between Hf(0001) electrodes", "what_changes": "the film", "about": "These values are gathered from the members' own records, and the series may have further members that aren't given here. A pair of members is compared in the methods that have both. The methods disagree on it if two put it in opposite orders, each by more than any stated margin, and it's otherwise too close to tell if one is within that margin. Signs are counted likewise. A percentage is null where the mean size is within the margin. Agreement between methods doesn't show that they're right.", "quantities": [{"quantity": "the electron barrier at the top electrode, with the polarisation pointing towards it, with HSE06's band edges, in eV", "methods_and_checks": ["Each is a shorted, periodic stack at 0 K, relaxed in r²SCAN+rVV10 in VASP from one domain, with interfaces that the learned potential PET-MAD proposed. The other methods are single points on that structure. The electrodes are strained onto the film, by amounts and in cells that can differ between members. An alloy is one ordered arrangement. A stack with an electrode of pure Fe, Co or Ni has collinear spin, and any other has no spin, even if it's magnetic. A barrier is the distance from the Fermi level to the film's band edge, extrapolated to its outermost cations along the straight line of the electrostatic potential at its middle's atoms, whose slope is the field. In a polar (001) fluorite that line is fitted with a tail from each face, which falls to 31% a plane, so its field is the one that the middle would have without the faces' distortions. The values with HSE06's edges are r²SCAN+rVV10's, moved by HSE06's shift of the edge in the film's bulk, so for one bulk their changes are r²SCAN+rVV10's own. These ideal interfaces miss our marks against measured ones, which are rough, oxidised and full of defects. Our 52 barriers with HSE06's edges are a mean of 0.6 eV (28%) off, counting three that we couldn't calculate as wholly wrong, and their changes between electrodes 0.47 eV (94%), with 71% of signs right. In GaN the Fermi level always came out too near the valence band, by up to 1.2 eV. In our own tests, HSE06 in the whole stack differed from its edges alone by a mean of 0.15 eV, and by up to 0.7 (25%). An electrode twice as thick moved two stacks' barriers by up to 0.07 eV (3%), and Quantum ESPRESSO matched VASP's PBEsol barriers to a mean of 0.01 eV (under 1%). Faces of nearly the same energy can have very different barriers, and the search can miss a lower one. Between HfO₂, Hf₀.₅Zr₀.₅O₂ and ZrO₂ on one electrode, beyond the usual shift between those films, 30% of the barriers differed by over 0.25 eV (14% of their mean), and the worst by 2.5 eV, which can reverse the change on switching. So such a difference may come from the face that was found, and not from the film or electrode."], "members": [{"member": "HfO₂", "note": "Its cell has 79 Å², with an electrode strained by up to 6%.", "HSE06's edges on r²SCAN+rVV10's line-up": 2.23}, {"member": "Hf₀.₅Zr₀.₅O₂", "note": "Its cell has 79 Å², with an electrode strained by up to 5%.", "HSE06's edges on r²SCAN+rVV10's line-up": 1.9}, {"member": "ZrO₂", "note": "Its cell has 80 Å², with an electrode strained by up to 5%. The film is reconstructed at the face that the polarisation points towards, which can move a barrier by several tenths of an eV.", "HSE06's edges on r²SCAN+rVV10's line-up": 0.94}]}, {"quantity": "the electron barrier at the top electrode, with the polarisation pointing towards it, in eV", "methods_and_checks": ["Each is a shorted, periodic stack at 0 K, relaxed in r²SCAN+rVV10 in VASP from one domain, with interfaces that the learned potential PET-MAD proposed. The other methods are single points on that structure. The electrodes are strained onto the film, by amounts and in cells that can differ between members. An alloy is one ordered arrangement. A stack with an electrode of pure Fe, Co or Ni has collinear spin, and any other has no spin, even if it's magnetic. A barrier is the distance from the Fermi level to the film's band edge, extrapolated to its outermost cations along the straight line of the electrostatic potential at its middle's atoms, whose slope is the field. In a polar (001) fluorite that line is fitted with a tail from each face, which falls to 31% a plane, so its field is the one that the middle would have without the faces' distortions. These ideal interfaces miss our marks against measured ones, which are rough, oxidised and full of defects. Our 52 barriers with HSE06's edges are a mean of 0.6 eV (28%) off, counting three that we couldn't calculate as wholly wrong, and their changes between electrodes 0.47 eV (94%), with 71% of signs right. In GaN the Fermi level always came out too near the valence band, by up to 1.2 eV. In our own tests, HSE06 in the whole stack differed from its edges alone by a mean of 0.15 eV, and by up to 0.7 (25%). An electrode twice as thick moved two stacks' barriers by up to 0.07 eV (3%), and Quantum ESPRESSO matched VASP's PBEsol barriers to a mean of 0.01 eV (under 1%). Faces of nearly the same energy can have very different barriers, and the search can miss a lower one. Between HfO₂, Hf₀.₅Zr₀.₅O₂ and ZrO₂ on one electrode, beyond the usual shift between those films, 30% of the barriers differed by over 0.25 eV (14% of their mean), and the worst by 2.5 eV, which can reverse the change on switching. So such a difference may come from the face that was found, and not from the film or electrode."], "members": [{"member": "HfO₂", "note": "Its cell has 79 Å², with an electrode strained by up to 6%.", "r²SCAN+rVV10": 1.8, "PBEsol": 1.59, "LDA": 1.51, "RPBE": 1.7, "TASK": 2.2}, {"member": "Hf₀.₅Zr₀.₅O₂", "note": "Its cell has 79 Å², with an electrode strained by up to 5%.", "r²SCAN+rVV10": 1.48, "PBEsol": 1.29, "LDA": 1.24, "RPBE": 1.33, "TASK": 1.71}, {"member": "ZrO₂", "note": "Its cell has 80 Å², with an electrode strained by up to 5%. The film is reconstructed at the face that the polarisation points towards, which can move a barrier by several tenths of an eV.", "r²SCAN+rVV10": 0.53, "PBEsol": 0.42, "LDA": 0.4, "RPBE": 0.44, "TASK": 0.68}], "agreement": {"margin": 0.05, "all methods": {"on_each_member's_sign": {"agree": 3, "disagree": 0}, "on_each_pair's_order": {"agree": 3, "disagree": 0}}, "PBEsol against r²SCAN+rVV10": {"on_each_member's_sign": {"agree": 3, "disagree": 0}, "on_each_pair's_order": {"agree": 3, "disagree": 0}, "mean_difference": -0.17, "mean_absolute_difference_as_percent_of_the_mean_size": 13.4, "mean_absolute_difference_in_changes_between_members_as_percent_of_their_mean_size": 7.9}, "LDA against r²SCAN+rVV10": {"on_each_member's_sign": {"agree": 3, "disagree": 0}, "on_each_pair's_order": {"agree": 3, "disagree": 0}, "mean_difference": -0.22, "mean_absolute_difference_as_percent_of_the_mean_size": 17.3, "mean_absolute_difference_in_changes_between_members_as_percent_of_their_mean_size": 12.6}, "RPBE against r²SCAN+rVV10": {"on_each_member's_sign": {"agree": 3, "disagree": 0}, "on_each_pair's_order": {"agree": 3, "disagree": 0}, "mean_difference": -0.113, "mean_absolute_difference_as_percent_of_the_mean_size": 8.9, "mean_absolute_difference_in_changes_between_members_as_percent_of_their_mean_size": 4.7}, "TASK against r²SCAN+rVV10": {"on_each_member's_sign": {"agree": 3, "disagree": 0}, "on_each_pair's_order": {"agree": 3, "disagree": 0}, "mean_difference": 0.26, "mean_absolute_difference_as_percent_of_the_mean_size": 20.5, "mean_absolute_difference_in_changes_between_members_as_percent_of_their_mean_size": 19.7}}}, {"quantity": "the electron barrier at the top electrode, with the polarisation pointing away from it, with HSE06's band edges, in eV", "methods_and_checks": ["Each is a shorted, periodic stack at 0 K, relaxed in r²SCAN+rVV10 in VASP from one domain, with interfaces that the learned potential PET-MAD proposed. The other methods are single points on that structure. The electrodes are strained onto the film, by amounts and in cells that can differ between members. An alloy is one ordered arrangement. A stack with an electrode of pure Fe, Co or Ni has collinear spin, and any other has no spin, even if it's magnetic. A barrier is the distance from the Fermi level to the film's band edge, extrapolated to its outermost cations along the straight line of the electrostatic potential at its middle's atoms, whose slope is the field. In a polar (001) fluorite that line is fitted with a tail from each face, which falls to 31% a plane, so its field is the one that the middle would have without the faces' distortions. The values with HSE06's edges are r²SCAN+rVV10's, moved by HSE06's shift of the edge in the film's bulk, so for one bulk their changes are r²SCAN+rVV10's own. These ideal interfaces miss our marks against measured ones, which are rough, oxidised and full of defects. Our 52 barriers with HSE06's edges are a mean of 0.6 eV (28%) off, counting three that we couldn't calculate as wholly wrong, and their changes between electrodes 0.47 eV (94%), with 71% of signs right. In GaN the Fermi level always came out too near the valence band, by up to 1.2 eV. In our own tests, HSE06 in the whole stack differed from its edges alone by a mean of 0.15 eV, and by up to 0.7 (25%). An electrode twice as thick moved two stacks' barriers by up to 0.07 eV (3%), and Quantum ESPRESSO matched VASP's PBEsol barriers to a mean of 0.01 eV (under 1%). Faces of nearly the same energy can have very different barriers, and the search can miss a lower one. Between HfO₂, Hf₀.₅Zr₀.₅O₂ and ZrO₂ on one electrode, beyond the usual shift between those films, 30% of the barriers differed by over 0.25 eV (14% of their mean), and the worst by 2.5 eV, which can reverse the change on switching. So such a difference may come from the face that was found, and not from the film or electrode."], "members": [{"member": "HfO₂", "note": "Its cell has 79 Å², with an electrode strained by up to 6%.", "HSE06's edges on r²SCAN+rVV10's line-up": 1.61}, {"member": "Hf₀.₅Zr₀.₅O₂", "note": "Its cell has 79 Å², with an electrode strained by up to 5%.", "HSE06's edges on r²SCAN+rVV10's line-up": 1.34}, {"member": "ZrO₂", "note": "Its cell has 80 Å², with an electrode strained by up to 5%. The film is reconstructed at the face that the polarisation points towards, which can move a barrier by several tenths of an eV.", "HSE06's edges on r²SCAN+rVV10's line-up": 1.09}]}, {"quantity": "the electron barrier at the top electrode, with the polarisation pointing away from it, in eV", "methods_and_checks": ["Each is a shorted, periodic stack at 0 K, relaxed in r²SCAN+rVV10 in VASP from one domain, with interfaces that the learned potential PET-MAD proposed. The other methods are single points on that structure. The electrodes are strained onto the film, by amounts and in cells that can differ between members. An alloy is one ordered arrangement. A stack with an electrode of pure Fe, Co or Ni has collinear spin, and any other has no spin, even if it's magnetic. A barrier is the distance from the Fermi level to the film's band edge, extrapolated to its outermost cations along the straight line of the electrostatic potential at its middle's atoms, whose slope is the field. In a polar (001) fluorite that line is fitted with a tail from each face, which falls to 31% a plane, so its field is the one that the middle would have without the faces' distortions. These ideal interfaces miss our marks against measured ones, which are rough, oxidised and full of defects. Our 52 barriers with HSE06's edges are a mean of 0.6 eV (28%) off, counting three that we couldn't calculate as wholly wrong, and their changes between electrodes 0.47 eV (94%), with 71% of signs right. In GaN the Fermi level always came out too near the valence band, by up to 1.2 eV. In our own tests, HSE06 in the whole stack differed from its edges alone by a mean of 0.15 eV, and by up to 0.7 (25%). An electrode twice as thick moved two stacks' barriers by up to 0.07 eV (3%), and Quantum ESPRESSO matched VASP's PBEsol barriers to a mean of 0.01 eV (under 1%). Faces of nearly the same energy can have very different barriers, and the search can miss a lower one. Between HfO₂, Hf₀.₅Zr₀.₅O₂ and ZrO₂ on one electrode, beyond the usual shift between those films, 30% of the barriers differed by over 0.25 eV (14% of their mean), and the worst by 2.5 eV, which can reverse the change on switching. So such a difference may come from the face that was found, and not from the film or electrode."], "members": [{"member": "HfO₂", "note": "Its cell has 79 Å², with an electrode strained by up to 6%.", "r²SCAN+rVV10": 1.18, "PBEsol": 0.99, "LDA": 0.91, "RPBE": 1.1, "TASK": 1.56}, {"member": "Hf₀.₅Zr₀.₅O₂", "note": "Its cell has 79 Å², with an electrode strained by up to 5%.", "r²SCAN+rVV10": 0.92, "PBEsol": 0.74, "LDA": 0.7, "RPBE": 0.78, "TASK": 1.14}, {"member": "ZrO₂", "note": "Its cell has 80 Å², with an electrode strained by up to 5%. The film is reconstructed at the face that the polarisation points towards, which can move a barrier by several tenths of an eV.", "r²SCAN+rVV10": 0.68, "PBEsol": 0.58, "LDA": 0.55, "RPBE": 0.6, "TASK": 0.8}], "agreement": {"margin": 0.05, "all methods": {"on_each_member's_sign": {"agree": 3, "disagree": 0}, "on_each_pair's_order": {"agree": 3, "disagree": 0}}, "PBEsol against r²SCAN+rVV10": {"on_each_member's_sign": {"agree": 3, "disagree": 0}, "on_each_pair's_order": {"agree": 3, "disagree": 0}, "mean_difference": -0.157, "mean_absolute_difference_as_percent_of_the_mean_size": 16.9, "mean_absolute_difference_in_changes_between_members_as_percent_of_their_mean_size": 18.0}, "LDA against r²SCAN+rVV10": {"on_each_member's_sign": {"agree": 3, "disagree": 0}, "on_each_pair's_order": {"agree": 3, "disagree": 0}, "mean_difference": -0.207, "mean_absolute_difference_as_percent_of_the_mean_size": 22.3, "mean_absolute_difference_in_changes_between_members_as_percent_of_their_mean_size": 28.0}, "RPBE against r²SCAN+rVV10": {"on_each_member's_sign": {"agree": 3, "disagree": 0}, "on_each_pair's_order": {"agree": 3, "disagree": 0}, "mean_difference": -0.1, "mean_absolute_difference_as_percent_of_the_mean_size": 10.8, "mean_absolute_difference_in_changes_between_members_as_percent_of_their_mean_size": 12.0}, "TASK against r²SCAN+rVV10": {"on_each_member's_sign": {"agree": 3, "disagree": 0}, "on_each_pair's_order": {"agree": 3, "disagree": 0}, "mean_difference": 0.24, "mean_absolute_difference_as_percent_of_the_mean_size": 25.9, "mean_absolute_difference_in_changes_between_members_as_percent_of_their_mean_size": 52.0}}}, {"quantity": "the upward polarisation in the film's middle, as a share of the bulk's at the same strain, after relaxing from the upward state", "methods_and_checks": ["Each is a shorted, periodic stack at 0 K, relaxed in r²SCAN+rVV10 in VASP from one domain, with interfaces that the learned potential PET-MAD proposed. The other methods are single points on that structure. The electrodes are strained onto the film, by amounts and in cells that can differ between members. An alloy is one ordered arrangement. A stack with an electrode of pure Fe, Co or Ni has collinear spin, and any other has no spin, even if it's magnetic. The barriers' changes on switching also miss our mark. Eight are a mean of 0.7 eV (130%) from measured ones, which is worse than guessing no change. SrRuO₃'s screening length on BaTiO₃ is 2.1 and 3.4 times two measured ones. An electrode twice as thick moved two stacks' changes by 0.05 eV (14 and 10%). Faces of nearly the same energy can have very different barriers, and the search can miss a lower one. Between HfO₂, Hf₀.₅Zr₀.₅O₂ and ZrO₂ on one electrode, beyond the usual shift between those films, 30% of the barriers differed by over 0.25 eV (14% of their mean), and the worst by 2.5 eV, which can reverse the change on switching. So such a difference may come from the face that was found, and not from the film or electrode."], "members": [{"member": "HfO₂", "note": "Its cell has 79 Å², with an electrode strained by up to 6%.", "r²SCAN+rVV10": 1.09}, {"member": "Hf₀.₅Zr₀.₅O₂", "note": "Its cell has 79 Å², with an electrode strained by up to 5%.", "r²SCAN+rVV10": 1.09}, {"member": "ZrO₂", "note": "Its cell has 80 Å², with an electrode strained by up to 5%. The film is reconstructed at the face that the polarisation points towards, which can move a barrier by several tenths of an eV.", "r²SCAN+rVV10": 0.97}]}, {"quantity": "the top electrode's electron barrier with the polarisation pointing away from it, less that with it pointing towards it, in eV", "methods_and_checks": ["Each is a shorted, periodic stack at 0 K, relaxed in r²SCAN+rVV10 in VASP from one domain, with interfaces that the learned potential PET-MAD proposed. The other methods are single points on that structure. The electrodes are strained onto the film, by amounts and in cells that can differ between members. An alloy is one ordered arrangement. A stack with an electrode of pure Fe, Co or Ni has collinear spin, and any other has no spin, even if it's magnetic. A barrier is the distance from the Fermi level to the film's band edge, extrapolated to its outermost cations along the straight line of the electrostatic potential at its middle's atoms, whose slope is the field. In a polar (001) fluorite that line is fitted with a tail from each face, which falls to 31% a plane, so its field is the one that the middle would have without the faces' distortions. A cubic electrode on a perovskite starts from one registry in both polarities, and otherwise each polarity has its own lowest interfaces. A change in their bonding can outweigh the imperfect screening, and reverse the sign. The barriers' changes on switching also miss our mark. Eight are a mean of 0.7 eV (130%) from measured ones, which is worse than guessing no change. SrRuO₃'s screening length on BaTiO₃ is 2.1 and 3.4 times two measured ones. An electrode twice as thick moved two stacks' changes by 0.05 eV (14 and 10%). Faces of nearly the same energy can have very different barriers, and the search can miss a lower one. Between HfO₂, Hf₀.₅Zr₀.₅O₂ and ZrO₂ on one electrode, beyond the usual shift between those films, 30% of the barriers differed by over 0.25 eV (14% of their mean), and the worst by 2.5 eV, which can reverse the change on switching. So such a difference may come from the face that was found, and not from the film or electrode."], "members": [{"member": "HfO₂", "note": "Its cell has 79 Å², with an electrode strained by up to 6%.", "r²SCAN+rVV10": -0.62, "PBEsol": -0.6, "LDA": -0.6, "RPBE": -0.61, "TASK": -0.64}, {"member": "Hf₀.₅Zr₀.₅O₂", "note": "Its cell has 79 Å², with an electrode strained by up to 5%.", "r²SCAN+rVV10": -0.56, "PBEsol": -0.54, "LDA": -0.54, "RPBE": -0.55, "TASK": -0.57}, {"member": "ZrO₂", "note": "Its cell has 80 Å², with an electrode strained by up to 5%. The film is reconstructed at the face that the polarisation points towards, which can move a barrier by several tenths of an eV.", "r²SCAN+rVV10": 0.15, "PBEsol": 0.15, "LDA": 0.15, "RPBE": 0.16, "TASK": 0.12}], "agreement": {"margin": 0.05, "all methods": {"on_each_member's_sign": {"agree": 3, "disagree": 0}, "on_each_pair's_order": {"agree": 3, "disagree": 0}}, "PBEsol against r²SCAN+rVV10": {"on_each_member's_sign": {"agree": 3, "disagree": 0}, "on_each_pair's_order": {"agree": 3, "disagree": 0}, "mean_difference": 0.0133, "mean_absolute_difference_as_percent_of_the_mean_size": 3.0, "mean_absolute_difference_in_changes_between_members_as_percent_of_their_mean_size": 2.6}, "LDA against r²SCAN+rVV10": {"on_each_member's_sign": {"agree": 3, "disagree": 0}, "on_each_pair's_order": {"agree": 3, "disagree": 0}, "mean_difference": 0.0133, "mean_absolute_difference_as_percent_of_the_mean_size": 3.0, "mean_absolute_difference_in_changes_between_members_as_percent_of_their_mean_size": 2.6}, "RPBE against r²SCAN+rVV10": {"on_each_member's_sign": {"agree": 3, "disagree": 0}, "on_each_pair's_order": {"agree": 3, "disagree": 0}, "mean_difference": 0.01, "mean_absolute_difference_as_percent_of_the_mean_size": 2.3, "mean_absolute_difference_in_changes_between_members_as_percent_of_their_mean_size": 0.0}, "TASK against r²SCAN+rVV10": {"on_each_member's_sign": {"agree": 3, "disagree": 0}, "on_each_pair's_order": {"agree": 3, "disagree": 0}, "mean_difference": -0.02, "mean_absolute_difference_as_percent_of_the_mean_size": 4.5, "mean_absolute_difference_in_changes_between_members_as_percent_of_their_mean_size": 2.6}}}, {"quantity": "the top electrode's effective screening length, in Å", "methods_and_checks": ["Each is a shorted, periodic stack at 0 K, relaxed in r²SCAN+rVV10 in VASP from one domain, with interfaces that the learned potential PET-MAD proposed. The other methods are single points on that structure. The electrodes are strained onto the film, by amounts and in cells that can differ between members. An alloy is one ordered arrangement. A stack with an electrode of pure Fe, Co or Ni has collinear spin, and any other has no spin, even if it's magnetic. A barrier is the distance from the Fermi level to the film's band edge, extrapolated to its outermost cations along the straight line of the electrostatic potential at its middle's atoms, whose slope is the field. In a polar (001) fluorite that line is fitted with a tail from each face, which falls to 31% a plane, so its field is the one that the middle would have without the faces' distortions. The effective screening length is ε₀ times the barrier's change on switching, over the displacement field's. A cubic electrode on a perovskite starts from one registry in both polarities, and otherwise each polarity has its own lowest interfaces. A change in their bonding can outweigh the imperfect screening, and reverse the sign. The barriers' changes on switching also miss our mark. Eight are a mean of 0.7 eV (130%) from measured ones, which is worse than guessing no change. SrRuO₃'s screening length on BaTiO₃ is 2.1 and 3.4 times two measured ones. An electrode twice as thick moved two stacks' changes by 0.05 eV (14 and 10%). Faces of nearly the same energy can have very different barriers, and the search can miss a lower one. Between HfO₂, Hf₀.₅Zr₀.₅O₂ and ZrO₂ on one electrode, beyond the usual shift between those films, 30% of the barriers differed by over 0.25 eV (14% of their mean), and the worst by 2.5 eV, which can reverse the change on switching. So such a difference may come from the face that was found, and not from the film or electrode."], "members": [{"member": "HfO₂", "note": "Its cell has 79 Å², with an electrode strained by up to 6%.", "r²SCAN+rVV10": -0.045}, {"member": "Hf₀.₅Zr₀.₅O₂", "note": "Its cell has 79 Å², with an electrode strained by up to 5%.", "r²SCAN+rVV10": -0.041}, {"member": "ZrO₂", "note": "Its cell has 80 Å², with an electrode strained by up to 5%. The film is reconstructed at the face that the polarisation points towards, which can move a barrier by several tenths of an eV.", "r²SCAN+rVV10": 0.012}]}, {"quantity": "the field along the polarisation, in MV/cm", "methods_and_checks": ["Each is a shorted, periodic stack at 0 K, relaxed in r²SCAN+rVV10 in VASP from one domain, with interfaces that the learned potential PET-MAD proposed. The other methods are single points on that structure. The electrodes are strained onto the film, by amounts and in cells that can differ between members. An alloy is one ordered arrangement. A stack with an electrode of pure Fe, Co or Ni has collinear spin, and any other has no spin, even if it's magnetic. A barrier is the distance from the Fermi level to the film's band edge, extrapolated to its outermost cations along the straight line of the electrostatic potential at its middle's atoms, whose slope is the field. In a polar (001) fluorite that line is fitted with a tail from each face, which falls to 31% a plane, so its field is the one that the middle would have without the faces' distortions. A cubic electrode on a perovskite starts from one registry in both polarities, and otherwise each polarity has its own lowest interfaces. A change in their bonding can outweigh the imperfect screening, and reverse the sign. The barriers' changes on switching also miss our mark. Eight are a mean of 0.7 eV (130%) from measured ones, which is worse than guessing no change. SrRuO₃'s screening length on BaTiO₃ is 2.1 and 3.4 times two measured ones. An electrode twice as thick moved two stacks' changes by 0.05 eV (14 and 10%). Faces of nearly the same energy can have very different barriers, and the search can miss a lower one. Between HfO₂, Hf₀.₅Zr₀.₅O₂ and ZrO₂ on one electrode, beyond the usual shift between those films, 30% of the barriers differed by over 0.25 eV (14% of their mean), and the worst by 2.5 eV, which can reverse the change on switching. So such a difference may come from the face that was found, and not from the film or electrode."], "members": [{"member": "HfO₂", "note": "Its cell has 79 Å², with an electrode strained by up to 6%.", "r²SCAN+rVV10": 3.53, "PBEsol": 3.42, "LDA": 3.45, "RPBE": 3.47, "TASK": 3.65}, {"member": "Hf₀.₅Zr₀.₅O₂", "note": "Its cell has 79 Å², with an electrode strained by up to 5%.", "r²SCAN+rVV10": 3.18, "PBEsol": 3.09, "LDA": 3.08, "RPBE": 3.12, "TASK": 3.22}, {"member": "ZrO₂", "note": "Its cell has 80 Å², with an electrode strained by up to 5%. The film is reconstructed at the face that the polarisation points towards, which can move a barrier by several tenths of an eV.", "r²SCAN+rVV10": -0.84, "PBEsol": -0.88, "LDA": -0.87, "RPBE": -0.89, "TASK": -0.7}], "agreement": {"margin": 0.3, "all methods": {"on_each_member's_sign": {"agree": 3, "disagree": 0}, "on_each_pair's_order": {"agree": 3, "disagree": 0}}, "PBEsol against r²SCAN+rVV10": {"on_each_member's_sign": {"agree": 3, "disagree": 0}, "on_each_pair's_order": {"agree": 3, "disagree": 0}, "mean_difference": -0.08, "mean_absolute_difference_as_percent_of_the_mean_size": 3.2, "mean_absolute_difference_in_changes_between_members_as_percent_of_their_mean_size": 1.6}, "LDA against r²SCAN+rVV10": {"on_each_member's_sign": {"agree": 3, "disagree": 0}, "on_each_pair's_order": {"agree": 3, "disagree": 0}, "mean_difference": -0.07, "mean_absolute_difference_as_percent_of_the_mean_size": 2.8, "mean_absolute_difference_in_changes_between_members_as_percent_of_their_mean_size": 1.6}, "RPBE against r²SCAN+rVV10": {"on_each_member's_sign": {"agree": 3, "disagree": 0}, "on_each_pair's_order": {"agree": 3, "disagree": 0}, "mean_difference": -0.0567, "mean_absolute_difference_as_percent_of_the_mean_size": 2.3, "mean_absolute_difference_in_changes_between_members_as_percent_of_their_mean_size": 0.2}, "TASK against r²SCAN+rVV10": {"on_each_member's_sign": {"agree": 3, "disagree": 0}, "on_each_pair's_order": {"agree": 3, "disagree": 0}, "mean_difference": 0.1, "mean_absolute_difference_as_percent_of_the_mean_size": 4.0, "mean_absolute_difference_in_changes_between_members_as_percent_of_their_mean_size": 2.3}}}]}